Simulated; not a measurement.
{"formula": "Ti5AlSb2", "space_group": "I4/mcm", "property": "surface energy and work function", "of": {"face": "(1 0 1)", "termination": "Ti, with Sb at 0.41 Å beneath it as cut"}, "method": {"name": "r²SCAN on a slab", "program": "dft", "known_error": "In our r²SCAN tests, work functions were 0.2 eV too low on average and up to 0.7 (37 faces of 16 crystals), and five elements' mean surface energies within 21% of measurement; compounds' are untested."}, "notes": ["The surface stress is rough: in our test on one face of a metal, it went from 0.8 to 1.9 N/m with the mesh and the thickness.", "The cut breaks 24.6 Ti–Ti (2.60 to 3.42 Å), 19.6 Ti–Sb (2.74 to 3.03 Å), 6.5 Ti–Al (2.74 Å) and 1.6 Al–Al (2.60 Å) bonds per nm², for the two new faces together.", "The slab is bare and stoichiometric. A learned potential (PET-OMat) chose its cut and starting positions, from which r²SCAN relaxed it. A reconstruction may have been missed, and no other thickness was tried.", "The values leave out spin–orbit coupling."], "values": {"surface_energy_J_per_m2": 1.68, "work_function_eV": 3.86, "tensile_surface_stress_averaged_over_directions_N_per_m": 1.5, "outer_atoms_move_out_from_slab_middle_A": {"Ti": -0.32}}, "structure": {"cell": {"a": 10.457, "c": 5.208}, "sites": [["Ti", "4b", 0, 0.5, 0.25], ["Ti", "16k", 0.0758, 0.2182, 0], ["Al", "4a", 0, 0, 0.25], ["Sb", "8h", 0.1633, 0.6633, 0]], "relaxed_in": "r²SCAN", "starting_structure": "a calculated one from the Materials Cloud three-dimensional crystals database, as copied in the data set Massive Atomic Diversity", "slab": {"atoms": 48, "thickness_A": 14.0, "surface_cell": {"a": 7.84, "b": 7.84, "gamma": 83.7}}}, "ground_state": {"method": "r²SCAN", "program": "dft", "energy_above_hull_meV_per_atom": 0, "magnetic_order": "none"}, "run_times": {"this_property": ["The learned potential PET-OMat, first guess at the structure, which DFT may not use (16 atoms): 13 s on 4 vCPUs (AMD EPYC).", "The learned potential PET-OMat, screening and relaxations of candidate slabs, 3 runs (at most 112 atoms): from 73 s (1 face) to 3.2 min (12 faces) on 16 vCPUs (AMD EPYC), summing to 6.2 min.", "r²SCAN relaxation in a fixed cell, 2 runs (32 atoms, cell with vacuum, 5 steps): 63 s (28 k-points) and 2.0 min (49 k-points) on 4 vCPUs (Intel Xeon 6975P-C).", "r²SCAN relaxation in a fixed cell (48 atoms, 25 k-points, cell with vacuum, 6 steps): 73 s on 16 vCPUs (AMD EPYC).", "r²SCAN single point, 3 runs (cell with vacuum): from 43 s (32 atoms, 66 k-points) to 79 s (48 atoms, 49 k-points) on 16 vCPUs (AMD EPYC), summing to 2.8 min.", "r²SCAN single point, 3 runs (16 atoms): from 95 s (686 k-points) to 3.7 min (858 k-points) on 4 vCPUs (AMD EPYC), summing to 8.1 min.", "Together these used 3.5 vCPU-hours.", "These runs were for 3 cuts of its faces together."]}}